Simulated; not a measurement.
{"formula": "NaCl", "space_group": "Fm-3m", "property": "the optical frequencies, with the atoms that move in each", "method": {"name": "lattice dynamics at Γ, starting from the crystal as relaxed in revPBE+D3", "program": "our DFT code", "run_in": "revPBE+D3", "as_run": ["Our DFT code calculated the vibrations at Γ by perturbation theory in revPBE+D3, for the relaxed crystal."], "in_general": "The harmonic frequencies at the zone centre of the primitive cell are calculated in the ground state's own method and magnetic order, for a metal or an insulator. They leave out the longitudinal shift, anharmonicity and the rest of the zone, so they can't show that a crystal is stable. Against 15 or more crystals' measurements, r²SCAN's and HSE06's highest frequency was typically 2 or 3% off, more if soft. Our DFT code gives the force constants, or VASP the forces on displaced atoms, from which our own scripts take them. The scripts impose the crystal's symmetry and the acoustic sum rule, and find the modes."}, "notes": ["Our DFT code calculated the vibrations at Γ by perturbation theory in revPBE+D3, for the relaxed crystal."], "values": {"lowest_optical_vibration_at_Γ_in_cm⁻¹": 181, "highest_vibration_at_Γ_without_the_longitudinal_shift_in_cm⁻¹": 181}, "structure": {"cell": {"a": 5.585}, "sites": [["Na", "4a", 0, 0, 0], ["Cl", "4b", 0.5, 0.5, 0.5]], "relaxed_in": "revPBE+D3", "starting_structure": "a measured one from the Crystallography Open Database"}, "notes_on_the_results": {"notes": ["Optical vibrations at Γ in cm⁻¹: 181 (×3). Its kinetic energy is 61% Na and 39% Cl. In a polar crystal these are the transverse frequencies.", "Each element's frequency in cm⁻¹, if one of its atoms moved in every primitive cell, all in step, with the other atoms held, as a root mean square over sites and directions: Na 141 and Cl 113. That leaves out the forces between an atom and its own copies, the nearest 3.9 Å away, so an atom that moved alone could be far faster. The root mean square of all the frequencies at Γ, with the three acoustic ones as zero, is 128 cm⁻¹."]}, "run_times": {"this_calculation": ["Our DFT code, revPBE+D3 DFPT Γ-point phonons with their ground state (2 atoms, 6×6×6 k-mesh): 2 s on 4 vCPUs (Intel Xeon)."]}}